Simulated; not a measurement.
{"film": "amorphous TiSi₂O₆", "guest": "Y", "method": "Plane-wave PAW DFT in our DFT code, at Γ, in fixed periodic cells with one added atom of the guest. Many starts were proposed by a learned potential, and r²SCAN found every structure here, with a cutoff of 330 eV, coarse grids and a held total spin. Energies are single points at those structures, with a free spin and the program's search for lower electronic states, in r²SCAN, r²SCAN+rVV10 and PBEsol at 570 eV, and in HSE06 and DD-PBE0 at 510 eV. (The cutoffs are smooth, and the program's warnings quote their upper ends, 10% higher.) Another method may prefer another site, spin or path than r²SCAN's. DD-PBE0 is PBE0 with 1/ε∞ of exact exchange, here 0.37. A full shell with a wide gap was tested for a magnetic state only in r²SCAN. There is no spin–orbit coupling, and no thermal or zero-point term. A cell's highest filled and lowest empty Kohn–Sham levels are given where they lie at the guest, shifted for its images, which can put them outside the gap.", "cells": "The film is modelled by 5 periodic cells, with no surface, which were chosen from 8 for a low energy and a wide gap. They were quenched from the melt, with springs to keep hot anions from pairing: 3 by the learned potential NEP89, under 1 GPa, at a median of about 10 K/ps and 2 by the learned potential PET-MAD-S 1.6 at a median of about 300 K/ps. The learned potential PET-MAD-S 1.6 then annealed each briefly and kept whichever of 210 or more local disturbances lowered it, and r²SCAN+rVV10 relaxed it to zero stress. This record uses 2 of them.", "check_against_measurements": "We found no measured energy of solution or charge level to check these against. Ten ions' bonds in silica, two silicate glasses and As₂Se₃ were a mean of 3.7% from those in X-ray absorption, and mostly too long, which missed our mark of 3%. The measured ions have compensating charges nearby, which these lack, and six are in a glass of another composition.", "known_errors": "Cells scatter by a median 0.14 eV, and in 10 trials another seed's first search moved the stablest energy by a mean of 0.15 eV (each about 6% of a typical one), and at worst by 0.65 eV. In cells four times as large, 9 energies at charge +1 moved by a mean of 0.02 eV (about 1%), 16 at +2 by 0.10 eV (2%), and 10 at higher charges by 0.25 eV (5%), and at worst by 0.53 eV. About a tenth of charged sites have a potential that is centred away from the guest, and can be further off. VASP's r²SCAN, at the same structures, differed from 21 energies of solution by a mean of 0.04 eV (1.5%). A search twice as hard found a site over 0.1 eV lower for 16 of 81 charges, and ended that much higher for 3. Real films have rarer and deeper sites, and other defects, than a few small cells do, and their density may differ.", "film_alone": {"atoms_in_a_cell": {"O": 72, "Si": 24, "Ti": 12}, "density_g_per_cm3": 2.47, "r²SCAN_permittivity_at_Γ_as_a_median_of_three_cells": {"static": 5.7, "optical": 2.7}, "gap_at_Γ_eV": {"r²SCAN": 3.78, "r²SCAN+rVV10": 3.78, "PBEsol": 3.38, "HSE06": 5.08, "DD-PBE0": 7.1}}, "definitions": "An energy of solution is that of moving one atom from its own crystal (hcp Y, relaxed in each semilocal method on a dense mesh), or from the vacuum, to the lowest site found in a cell. Any electrons go to or from the middle of that method's gap. A real contact sets another Fermi level, and each eV higher adds the charge × 1 eV, so a negative energy needn't mean that the metal dissolves. A charge is the whole cell's, and needn't be the guest's oxidation state. Its images are corrected by Kumagai and Oba's scheme. Charges from 0 to +3 were tried. A learned potential relaxed over 100 starts in a cell, in its voids and its bonds, and at each charge r²SCAN relaxed the lowest few and some others. In cell 1 r²SCAN also started from low sites found there for Ru, Fe and Au. In cell 2 r²SCAN also started from low sites found there for La, Au and In. The guest replaces no atom, so a slow reaction with the film could end lower. A charge has values only if r²SCAN leaves no loose electron, hole or spin in the film in at least half of the cells, though the film's own bonds may take up or give a pair of electrons. A level under 0 or over the gap lies in a band. Two of the film's atoms count as bonded up to 0.33 Å over their covalent radii's sum, unless both are Si, Ge, B or P and they share two or more N, O or C neighbours. A bond is listed as broken or made only if their distance also changes by over 0.5 Å, and a metal's contacts with metals, Si or Ge aren't listed.", "stablest_charge_at_mid-gap": {"r²SCAN": "+3", "r²SCAN+rVV10": "+3", "PBEsol": "+3", "HSE06": "+3", "DD-PBE0": "+3"}, "its_mean_energy_of_solution_eV": {"from_its_crystal": {"r²SCAN": -5.72, "r²SCAN+rVV10": -5.87, "PBEsol": -5.14}, "from_the_free_atom": {"r²SCAN": -9.83, "r²SCAN+rVV10": -10.2, "PBEsol": -9.75, "HSE06": -9.83, "DD-PBE0": -10.41}}, "references'_moments_μB": {"the_free_atom": 1.0, "an_atom_of_its_crystal": {"r²SCAN": 0.7, "r²SCAN+rVV10": 0.6, "PBEsol": 0.0}}, "methods_agree_on": {"the_sign_from_its_crystal": true, "the_sign_from_the_free_atom": true}, "by_charge": {"+3": {"mean_from_its_crystal_eV": {"r²SCAN": -5.72, "r²SCAN+rVV10": -5.87, "PBEsol": -5.14}, "mean_from_the_free_atom_eV": {"r²SCAN": -9.83, "r²SCAN+rVV10": -10.2, "PBEsol": -9.75, "HSE06": -9.83, "DD-PBE0": -10.41}, "r²SCAN_lowest_sites": {"cell 1": {"from_its_crystal_eV": -6.07, "charge_correction_in_that_eV": 2.0, "film's_bonds_changed": {"broken": {"Ti–O": 2}, "made": {"Ti–O": 4}}, "neighbours_Å": "O 2.07, O 2.31, O 2.32, O 2.42, O 2.60, O 2.64, O 2.69", "guest's_Bader_charge_e": 2.32, "cell's_moment_μB": 0, "highest_filled_level": {"over_the_film's_valence_edge_eV": -1.57, "share_on_the_guest": 0.02}, "atoms_within_3.6_Å_of_the_guest_xyz": "O -1.81 -0.98 0.19; O 1.56 0.76 1.52; O 0.98 -0.77 -1.96; O 0.33 -1.22 2.07; O 0.48 -2.54 -0.28; O -1.85 1.68 -0.85; O 1.13 1.82 -1.63; Si 0.55 -2.36 -1.87; O -1.64 -0.01 -2.79; Si 1.24 -0.22 3.03; Ti 0.25 -3.05 1.51; Ti 1.50 0.64 -3.06; Si -3.32 -0.94 0.74; Si -2.93 1.98 0.43; Si -2.11 1.51 -2.48"}, "cell 2": {"from_its_crystal_eV": -5.38, "charge_correction_in_that_eV": 2.2, "film's_bonds_changed": {"made": {"Ti–O": 3}}, "neighbours_Å": "O 2.20, O 2.29, O 2.32, O 2.37, O 2.37, O 2.44", "guest's_Bader_charge_e": 2.3, "cell's_moment_μB": 0, "atoms_within_3.6_Å_of_the_guest_xyz": "O -0.15 -0.90 2.00; O -2.00 -1.07 0.32; O -0.16 -2.06 -1.06; O 0.08 2.28 -0.61; O 0.13 1.61 1.73; O 1.86 -0.62 -1.45; Si -1.75 -1.32 1.94; Si 1.27 -2.14 -1.80; Si -0.17 2.97 0.90; Ti 1.14 0.48 2.91; O 2.52 -0.23 2.04; Ti -2.06 -2.37 -1.23"}}}}, "charges_with_no_value": {"0": "In r²SCAN an electron lies in the film, away from the guest, in most or all of the cells.", "+1": "In r²SCAN an electron lies in the film, away from the guest, in most or all of the cells.", "+2": "In r²SCAN an electron lies in the film, away from the guest, in most or all of the cells."}, "doubts": ["Some of these results are doubtful; see the notes after them."], "notes_on_the_results": {"doubts": ["At charge +3 in cell 1, the film ends 0.06 eV lower in r²SCAN once the guest is taken out again, and that gain isn't counted."]}, "run_times": ["the guest's starting places, by geometry alone, 2 runs: 10 s each on 4 vCPUs (AMD EPYC 9755).", "relaxations with a learned potential, and not DFT, 16 runs (109 atoms): 5 to 39 s each on one shared H100.", "relaxations at each charge, in r²SCAN at the searches' cutoff, in our DFT code, 2 runs (109 atoms): 71 to 110 s each on one H100.", "relaxations at each charge, in r²SCAN at the searches' cutoff, in our DFT code, 2 runs (109 atoms): 225 to 242 s each on 4 vCPUs (AMD EPYC 9755).", "single points in r²SCAN, then r²SCAN+rVV10, then PBEsol, with the search for lower states, in our DFT code, 4 runs (108 to 109 atoms): 96 to 242 s each on 8 vCPUs (AMD EPYC, AMD EPYC 9755).", "single points in HSE06, then DD-PBE0, with the search for lower states, in our DFT code, 2 runs (108 atoms): 19 to 23 s each on one H200.", "relaxations of the film with the guest taken out, in r²SCAN at the searches' cutoff, in our DFT code, 2 runs (108 atoms): 119 to 191 s each on 4 vCPUs (AMD EPYC 9755).", "single points in r²SCAN, with the search for lower states, in our DFT code (108 atoms): 91 s on 8 vCPUs (AMD EPYC 9755).", "single points in HSE06, then DD-PBE0, with the search for lower states, in our DFT code, 2 runs (109 atoms): 16 to 17 s each on one H100.", "the free atom in r²SCAN, in our DFT code (1 atoms): 145 s on 8 vCPUs (AMD EPYC).", "the free atom in r²SCAN+rVV10, in our DFT code (1 atoms): 207 s on 8 vCPUs (AMD EPYC).", "the free atom in PBEsol, in our DFT code (1 atoms): 84 s on 8 vCPUs (AMD EPYC).", "the free atom in HSE06, in our DFT code (1 atoms): 171 s on 8 vCPUs (AMD EPYC).", "the free atom in DD-PBE0, in our DFT code (1 atoms): 329 s on 8 vCPUs (AMD EPYC 9755).", "the guest's own crystal, relaxed in r²SCAN, in our DFT code (2 atoms): 64 s on 8 vCPUs (AMD EPYC).", "the guest's own crystal, relaxed in r²SCAN+rVV10, in our DFT code (2 atoms): 63 s on 8 vCPUs (AMD EPYC).", "the guest's own crystal, relaxed in PBEsol, in our DFT code (2 atoms): 26 s on 8 vCPUs (AMD EPYC)."]}